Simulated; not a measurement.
{"formula": "VO", "space_group": "Pmmn", "property": "the elastic constants, and the bulk, shear and Young's moduli, in HSE06+D3", "method": {"name": "small strains in HSE06, starting from the crystal as relaxed in HSE06+D3", "program": "dft", "run_in": "HSE06+D3", "as_run": ["The DFT code strained the relaxed crystal in HSE06+D3. Its stresses aren't corrected for its coarse k-mesh, since r²SCAN may not hold this insulator's state."], "by_quantity": ["elastic constant C₁₁, elastic constant C₁₂, elastic constant C₁₃, elastic constant C₃₃, elastic constant C₄₄, elastic constant C₆₆: HSE06+D3; in the listed cell's axes, as a mean over any domains of the calculated Pmmn structure"], "in_general": "The crystal is relaxed in HSE06, with D3 dispersion if its ground state is in HSE06+D3 or has layers, chains or molecules, and strained slightly along each independent direction, in its magnetic order. Each cell's atoms are relaxed on a coarse k-mesh, and r²SCAN's change of stress on a fine one corrects for that, except in magnetic, correlated or nearly gapless insulators. The moduli are Hill's means at 0 K. The DFT code relaxes the crystal and each strained cell's atoms, and gives the stresses. Our own scripts combine them and fit the constants.", "caveats": ["Real VO has many of both its V and its O sites empty. This is the ideal structure, with none empty."]}, "notes": ["The DFT code strained the relaxed crystal in HSE06+D3. Its stresses aren't corrected for its coarse k-mesh, since r²SCAN may not hold this insulator's state."], "caution": "Some of these results are doubtful; see the notes after them.", "values": {"bulk_modulus_in_HSE06+D3_in_GPa": 199, "shear_modulus_in_HSE06+D3_in_GPa": 113, "Young's_modulus_in_HSE06+D3_in_GPa": 285}, "structure": {"origin_choice": 2, "cell": {"a": 3.109, "b": 4.211, "c": 2.887}, "sites": [["V", "2a", 0.25, 0.25, 0.2088], ["O", "2b", 0.25, 0.75, 0.2875]], "relaxed_in": "HSE06+D3", "starting_structure": "a calculated one from the Materials Project"}, "notes_on_the_results": {"notes": ["Elastic constants in GPa (atoms relaxed under strains of about 1%, x along a and y in the plane of a and b): C₁₁ = 427, C₁₂ = 37.7, C₁₃ = 213, C₂₂ = 479, C₂₃ = 42.0, C₃₃ = 317, C₄₄ = 58.2, C₅₅ = 237, C₆₆ = 64.1.", "A polycrystal, by Hill's mean: bulk modulus 199 GPa, shear modulus 113 GPa, Young's modulus 285 GPa, Poisson's ratio 0.26. The crystal is so anisotropic that the mean is only a rough guide, since Reuss's and Voigt's bounds put the shear modulus between 91.8 and 134 GPa."]}, "run_times": {"this_calculation": ["HSE06+D3 relaxation in a fixed cell for the elastic constants, 7 runs (8 atoms, 90 k-points, spin-polarised): from 79 s (3 steps) to 6.7 min (6 steps) on 16 vCPUs, summing to 24 min."]}}